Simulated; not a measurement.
{"material": "amorphous Si₀.₈Nd₀.₂O₁.₉ on GaN", "family": "amorphous insulators on GaN and silicon carbide", "design": {"channel": "GaN", "host": "Si", "guest": "Nd", "share": 0.2, "nitrogen": 0}, "what": "one periodic stack of amorphous Si₀.₈Nd₀.₂O₁.₉ and GaN(0001), with two interfaces", "formula": "Ga120Nd8H18N120O85Si32", "method": "Quenched from the melt with the learned potential PET-MAD, and partly relaxed in r²SCAN (our DFT code) with the channel's inner planes held. The barriers use this stack's line-up, HSE06 edges for the channel, and dielectric-dependent PBE0 edges for the vibrating glass. The channel is two mirrored halves, whose backs are capped with hydrogen and face each other across a gap.", "check_against_measurements": {"summary": "Barriers for holes were compared with 18 photoemission values from three groups, mostly of simple oxides on GaN. A change of insulator within one group's values was 0.63 eV off, against 1.03 eV for predicting no change, but among the metal oxides alone it was hardly better than predicting no change. Barriers for electrons failed the same check (1.6 eV off, no better than no change), and oxynitrides, the interface's own dipole and the other properties are unchecked.", "properties": {"barrier for holes": {"bar": "missed, with an error in a change of 0.63 eV, where 0.5 was allowed and predicting no change gives 1.03", "least_change_taken_as_resolved": "0.65 eV"}}, "failed": {"barrier for electrons": "an error in a change of 1.63 eV, against a bar of 0.50 and 1.60 for predicting no change"}}, "known_limit": "Against 12 measured cases on GaN and SiC, ten of this method's conduction edges were within about 0.8 eV, as often high as low. MgO's was about 3 eV too low, and that of an oxide of Al and Ti 1.5 eV too high. So a change in the barrier for electrons between insulators was no better than predicting none. Where our DFT code holds a lanthanide's 4f shell in the core, it uses pslibrary's PAW files with an added f projector. That projector was set by agreement with VASP, so a repeat in VASP isn't wholly independent.", "caveats": ["The learned potential treated Nd as La. DFT has Nd with its 4f shell in the core, so the edges leave out any 4f levels.", "By our own rule, a cell is partly crystallised if its cations' strongest Bragg peak is over half a perfect crystal's. Glassy ones have 0.15 to 0.4 of it, and some lie between.", "The hybrid's gaps of these glasses can miss those of real films by about 2 eV either way. Silica's is 9.9 eV against a measured 8.9 (Afanas'ev and Stesmans, 2000), and MgO's barriers on GaN are 2.3 eV for holes and 0.1 for electrons, against a measured 1.2 and 2.8 (Supardan and colleagues, 2019)."], "against_photoemission": "This very pair wasn't compared. In the check's SiO₂ on GaN, the barrier for holes is within 0.1 eV of the median of 2 series of measurements (whose values span 1.2 eV). This design may miss by another amount.", "quench_ps": 13.8, "partly_crystallised": false, "strongest_bragg_peak_of_the_cations": 0.162, "barriers_ev": {"electrons": 3.279, "holes": 1.508}, "r2scan_gap_at_one_k_point_ev": 2.11, "largest_force_left_ev_angstrom": 0.182, "structure_from_learned_potential": {"lattice_angstrom": [[9.567, 5.524, 0.0], [-9.567, 5.524, 0.0], [0.0, 0.0, 47.659]], "sites_fractional": [["Ga", 0.0082, 0.5034, 0.5873], ["Ga", 0.1641, 0.833, 0.5874], ["Ga", 0.0056, 0.0018, 0.5895], ["Ga", 0.1715, 0.3361, 0.5869], ["Ga", 0.3425, 0.6722, 0.5861], ["Ga", 0.3334, 0.1703, 0.5888], ["Ga", 0.506, 0.5049, 0.5901], ["Ga", 0.6701, 0.8367, 0.586], ["Ga", 0.5039, 0.0074, 0.5902], ["Ga", 0.6602, 0.3372, 0.5904], ["Ga", 0.8351, 0.6714, 0.5891], ["Ga", 0.8373, 0.1695, 0.5903], ["N", 0.1729, 0.6684, 0.5748], ["N", 0.3338, 0.0009, 0.5762], ["N", 0.1673, 0.1691, 0.5745], ["N", 0.3399, 0.5051, 0.5746], ["N", 0.5016, 0.8418, 0.5745], ["N", 0.4971, 0.3367, 0.5746], ["N", 0.6692, 0.6683, 0.5742], ["N", 0.8391, 0.0048, 0.5759], ["N", 0.6711, 0.1741, 0.5769], ["N", 0.8375, 0.5014, 0.5777], ["N", 0.9995, 0.8343, 0.5743], ["N", 0.0024, 0.336, 0.5754], ["Ga", 0.1675, 0.667, 0.5336], ["Ga", 0.3339, 0.0004, 0.5347], ["Ga", 0.1667, 0.1664, 0.5341], ["Ga", 0.335, 0.5005, 0.5339], ["Ga", 0.5001, 0.8351, 0.5337], ["Ga", 0.4993, 0.334, 0.5343], ["Ga", 0.6665, 0.6659, 0.534], ["Ga", 0.8352, 0.0013, 0.5346], ["Ga", 0.6675, 0.168, 0.5352], ["Ga", 0.8332, 0.5, 0.535], ["Ga", 0.9992, 0.8335, 0.534], ["Ga", 0.9999, 0.3331, 0.5342], ["N", 0.0, 0.5, 0.5208], ["N", 0.1667, 0.8333, 0.5208], ["N", 0.0, 0.0, 0.5208], ["N", 0.1667, 0.3333, 0.5208], ["N", 0.3333, 0.6667, 0.5208], ["N", 0.3333, 0.1667, 0.5208], ["N", 0.5, 0.5, 0.5208], ["N", 0.6667, 0.8333, 0.5208], ["N", 0.5, 0.0, 0.5208], ["N", 0.6667, 0.3333, 0.5208], ["N", 0.8333, 0.6667, 0.5208], ["N", 0.8333, 0.1667, 0.5208], ["Ga", 0.0, 0.5, 0.4797], ["Ga", 0.1667, 0.8333, 0.4797], ["Ga", 0.0, 0.0, 0.4797], ["Ga", 0.1667, 0.3333, 0.4797], ["Ga", 0.3333, 0.6667, 0.4797], ["Ga", 0.3333, 0.1667, 0.4797], ["Ga", 0.5, 0.5, 0.4797], ["Ga", 0.6667, 0.8333, 0.4797], ["Ga", 0.5, 0.0, 0.4797], ["Ga", 0.6667, 0.3333, 0.4797], ["Ga", 0.8333, 0.6667, 0.4797], ["Ga", 0.8333, 0.1667, 0.4797], ["N", 0.1667, 0.6667, 0.4663], ["N", 0.3333, 1.0, 0.4663], ["N", 0.1667, 0.1667, 0.4663], ["N", 0.3333, 0.5, 0.4663], ["N", 0.5, 0.8333, 0.4663], ["N", 0.5, 0.3333, 0.4663], ["N", 0.6667, 0.6667, 0.4663], ["N", 0.8333, 1.0, 0.4663], ["N", 0.6667, 0.1667, 0.4663], ["N", 0.8333, 0.5, 0.4663], ["N", 0.0, 0.8333, 0.4663], ["N", 1.0, 0.3333, 0.4663], ["Ga", 0.1667, 0.6667, 0.4252], ["Ga", 0.3333, 1.0, 0.4252], ["Ga", 0.1667, 0.1667, 0.4252], ["Ga", 0.3333, 0.5, 0.4252], ["Ga", 0.5, 0.8333, 0.4252], ["Ga", 0.5, 0.3333, 0.4252], ["Ga", 0.6667, 0.6667, 0.4252], ["Ga", 0.8333, 1.0, 0.4252], ["Ga", 0.6667, 0.1667, 0.4252], ["Ga", 0.8333, 0.5, 0.4252], ["Ga", 0.0, 0.8333, 0.4252], ["Ga", 1.0, 0.3333, 0.4252], ["N", 0.0, 0.5, 0.4118], ["N", 0.1667, 0.8333, 0.4118], ["N", 0.0, 0.0, 0.4118], ["N", 0.1667, 0.3333, 0.4118], ["N", 0.3333, 0.6667, 0.4118], ["N", 0.3333, 0.1667, 0.4118], ["N", 0.5, 0.5, 0.4118], ["N", 0.6667, 0.8333, 0.4118], ["N", 0.5, 0.0, 0.4118], ["N", 0.6667, 0.3333, 0.4118], ["N", 0.8333, 0.6667, 0.4118], ["N", 0.8333, 0.1667, 0.4118], ["Ga", 0.0, 0.5, 0.3707], ["Ga", 0.1667, 0.8333, 0.3707], ["Ga", 0.0, 0.0, 0.3707], ["Ga", 0.1667, 0.3333, 0.3707], ["Ga", 0.3333, 0.6667, 0.3707], ["Ga", 0.3333, 0.1667, 0.3707], ["Ga", 0.5, 0.5, 0.3707], ["Ga", 0.6667, 0.8333, 0.3707], ["Ga", 0.5, 0.0, 0.3707], ["Ga", 0.6667, 0.3333, 0.3707], ["Ga", 0.8333, 0.6667, 0.3707], ["Ga", 0.8333, 0.1667, 0.3707], ["N", 0.1667, 0.6667, 0.3573], ["N", 0.3333, 1.0, 0.3573], ["N", 0.1667, 0.1667, 0.3573], ["N", 0.3333, 0.5, 0.3573], ["N", 0.5, 0.8333, 0.3573], ["N", 0.5, 0.3333, 0.3573], ["N", 0.6667, 0.6667, 0.3573], ["N", 0.8333, 1.0, 0.3573], ["N", 0.6667, 0.1667, 0.3573], ["N", 0.8333, 0.5, 0.3573], ["N", 0.0, 0.8333, 0.3573], ["N", 1.0, 0.3333, 0.3573], ["H", 0.3333, 1.0, 0.3359], ["H", 0.1667, 0.1667, 0.3359], ["H", 0.3333, 0.5, 0.3359], ["H", 0.5, 0.8333, 0.3359], ["H", 0.6667, 0.6667, 0.3359], ["H", 0.6667, 0.1667, 0.3359], ["H", 0.8333, 0.5, 0.3359], ["H", 0.0, 0.8333, 0.3359], ["H", 1.0, 0.3333, 0.3359], ["Ga", 0.0054, 0.4982, 0.9993], ["Ga", 0.1698, 0.8301, 0.0018], ["Ga", 0.0076, 0.9966, 0.996], ["Ga", 0.1725, 0.3348, 0.0006], ["Ga", 0.3413, 0.6726, 0.0022], ["Ga", 0.3386, 0.1657, 0.0004], ["Ga", 0.4917, 0.4923, 0.0004], ["Ga", 0.6755, 0.8327, 0.0006], ["Ga", 0.5089, 0.0043, 0.0006], ["Ga", 0.6719, 0.3349, 0.0025], ["Ga", 0.8344, 0.6608, 0.9992], ["Ga", 0.8418, 0.1673, 0.9999], ["N", 0.1695, 0.6645, 0.0137], ["N", 0.3388, 0.0003, 0.014], ["N", 0.1719, 0.1666, 0.012], ["N", 0.3331, 0.5016, 0.0147], ["N", 0.5121, 0.8407, 0.0141], ["N", 0.503, 0.3305, 0.0138], ["N", 0.6637, 0.6565, 0.0127], ["N", 0.8446, 0.0017, 0.0127], ["N", 0.6765, 0.1708, 0.0139], ["N", 0.8392, 0.4976, 0.014], ["N", 0.9989, 0.8293, 0.0125], ["N", 0.0071, 0.334, 0.014], ["Ga", 0.1665, 0.6658, 0.0547], ["Ga", 0.3344, 0.0003, 0.0548], ["Ga", 0.1665, 0.1661, 0.0538], ["Ga", 0.3329, 0.4998, 0.0551], ["Ga", 0.5023, 0.835, 0.0548], ["Ga", 0.5001, 0.3328, 0.0549], ["Ga", 0.6662, 0.6649, 0.0541], ["Ga", 0.8358, 0.0008, 0.0538], ["Ga", 0.6685, 0.1671, 0.0548], ["Ga", 0.8348, 0.5001, 0.0547], ["Ga", 0.9992, 0.8333, 0.0538], ["Ga", 0.0009, 0.3336, 0.0545], ["N", 0.0, 0.5, 0.0679], ["N", 0.1667, 0.8333, 0.0679], ["N", 0.0, 0.0, 0.0679], ["N", 0.1667, 0.3333, 0.0679], ["N", 0.3333, 0.6667, 0.0679], ["N", 0.3333, 0.1667, 0.0679], ["N", 0.5, 0.5, 0.0679], ["N", 0.6667, 0.8333, 0.0679], ["N", 0.5, 0.0, 0.0679], ["N", 0.6667, 0.3333, 0.0679], ["N", 0.8333, 0.6667, 0.0679], ["N", 0.8333, 0.1667, 0.0679], ["Ga", 0.0, 0.5, 0.109], ["Ga", 0.1667, 0.8333, 0.109], ["Ga", 0.0, 0.0, 0.109], ["Ga", 0.1667, 0.3333, 0.109], ["Ga", 0.3333, 0.6667, 0.109], ["Ga", 0.3333, 0.1667, 0.109], ["Ga", 0.5, 0.5, 0.109], ["Ga", 0.6667, 0.8333, 0.109], ["Ga", 0.5, 0.0, 0.109], ["Ga", 0.6667, 0.3333, 0.109], ["Ga", 0.8333, 0.6667, 0.109], ["Ga", 0.8333, 0.1667, 0.109], ["N", 0.1667, 0.6667, 0.1224], ["N", 0.3333, 1.0, 0.1224], ["N", 0.1667, 0.1667, 0.1224], ["N", 0.3333, 0.5, 0.1224], ["N", 0.5, 0.8333, 0.1224], ["N", 0.5, 0.3333, 0.1224], ["N", 0.6667, 0.6667, 0.1224], ["N", 0.8333, 1.0, 0.1224], ["N", 0.6667, 0.1667, 0.1224], ["N", 0.8333, 0.5, 0.1224], ["N", 0.0, 0.8333, 0.1224], ["N", 1.0, 0.3333, 0.1224], ["Ga", 0.1667, 0.6667, 0.1635], ["Ga", 0.3333, 1.0, 0.1635], ["Ga", 0.1667, 0.1667, 0.1635], ["Ga", 0.3333, 0.5, 0.1635], ["Ga", 0.5, 0.8333, 0.1635], ["Ga", 0.5, 0.3333, 0.1635], ["Ga", 0.6667, 0.6667, 0.1635], ["Ga", 0.8333, 1.0, 0.1635], ["Ga", 0.6667, 0.1667, 0.1635], ["Ga", 0.8333, 0.5, 0.1635], ["Ga", 0.0, 0.8333, 0.1635], ["Ga", 1.0, 0.3333, 0.1635], ["N", 0.0, 0.5, 0.1769], ["N", 0.1667, 0.8333, 0.1769], ["N", 0.0, 0.0, 0.1769], ["N", 0.1667, 0.3333, 0.1769], ["N", 0.3333, 0.6667, 0.1769], ["N", 0.3333, 0.1667, 0.1769], ["N", 0.5, 0.5, 0.1769], ["N", 0.6667, 0.8333, 0.1769], ["N", 0.5, 0.0, 0.1769], ["N", 0.6667, 0.3333, 0.1769], ["N", 0.8333, 0.6667, 0.1769], ["N", 0.8333, 0.1667, 0.1769], ["Ga", 0.0, 0.5, 0.218], ["Ga", 0.1667, 0.8333, 0.218], ["Ga", 0.0, 0.0, 0.218], ["Ga", 0.1667, 0.3333, 0.218], ["Ga", 0.3333, 0.6667, 0.218], ["Ga", 0.3333, 0.1667, 0.218], ["Ga", 0.5, 0.5, 0.218], ["Ga", 0.6667, 0.8333, 0.218], ["Ga", 0.5, 0.0, 0.218], ["Ga", 0.6667, 0.3333, 0.218], ["Ga", 0.8333, 0.6667, 0.218], ["Ga", 0.8333, 0.1667, 0.218], ["N", 0.1667, 0.6667, 0.2314], ["N", 0.3333, 1.0, 0.2314], ["N", 0.1667, 0.1667, 0.2314], ["N", 0.3333, 0.5, 0.2314], ["N", 0.5, 0.8333, 0.2314], ["N", 0.5, 0.3333, 0.2314], ["N", 0.6667, 0.6667, 0.2314], ["N", 0.8333, 1.0, 0.2314], ["N", 0.6667, 0.1667, 0.2314], ["N", 0.8333, 0.5, 0.2314], ["N", 0.0, 0.8333, 0.2314], ["N", 1.0, 0.3333, 0.2314], ["H", 0.3333, 1.0, 0.2528], ["H", 0.1667, 0.1667, 0.2528], ["H", 0.3333, 0.5, 0.2528], ["H", 0.5, 0.8333, 0.2528], ["H", 0.6667, 0.6667, 0.2528], ["H", 0.6667, 0.1667, 0.2528], ["H", 0.8333, 0.5, 0.2528], ["H", 0.0, 0.8333, 0.2528], ["H", 1.0, 0.3333, 0.2528], ["O", 0.4515, 0.7953, 0.7573], ["O", 0.5811, 0.7378, 0.6717], ["O", 0.7553, 0.95, 0.775], ["O", 0.3299, 0.773, 0.9179], ["O", 0.2194, 0.493, 0.6737], ["Si", 0.505, 0.1344, 0.8814], ["O", 0.4553, 0.4542, 0.8717], ["Si", 0.3095, 0.3962, 0.9406], ["O", 0.3196, 0.1674, 0.6268], ["O", 0.8124, 0.1559, 0.7333], ["O", 0.7481, 0.5291, 0.819], ["O", 0.1539, 0.3329, 0.9582], ["Si", 0.7139, 0.9112, 0.8073], ["Si", 0.5203, 0.1703, 0.9476], ["O", 0.418, 0.3611, 0.6737], ["O", 0.8776, 0.1896, 0.9622], ["O", 0.2824, 0.6661, 0.7989], ["Si", 0.4327, 0.7006, 0.7845], ["O", 0.0065, 0.558, 0.8084], ["O", 0.0892, 0.5365, 0.6313], ["O", 0.9428, 0.6083, 0.6646], ["O", 0.3181, 0.2951, 0.9169], ["Si", 0.8126, 0.6374, 0.6584], ["O", 0.5699, 0.7772, 0.9242], ["O", 0.8131, 0.8439, 0.817], ["O", 0.1833, 0.2553, 0.8708], ["O", 0.0005, 0.3447, 0.9149], ["O", 0.9285, 0.2376, 0.8571], ["O", 0.7572, 0.5605, 0.7367], ["O", 0.7576, 0.4853, 0.9111], ["Si", 0.7449, 0.8439, 0.6829], ["Si", 0.9667, 0.9065, 0.832], ["Si", 0.8598, 0.4782, 0.8259], ["O", 0.7378, 0.8815, 0.7152], ["Nd", 0.6445, 0.5495, 0.7744], ["O", 0.4476, 0.9582, 0.6811], ["O", 0.8638, 0.391, 0.7609], ["Nd", 0.1822, 0.7588, 0.8284], ["O", 0.7961, 0.3093, 0.8218], ["O", 0.7053, 0.1282, 0.6723], ["Si", 0.019, 0.1593, 0.8633], ["O", 0.7284, 0.0382, 0.8277], ["Si", 0.0899, 0.6725, 0.6478], ["O", 0.3298, 0.5338, 0.9242], ["Si", 0.7732, 0.1858, 0.843], ["O", 0.4089, 0.2034, 0.8733], ["Si", 0.2775, 0.8924, 0.6834], ["O", 0.0429, 0.9973, 0.6265], ["O", 0.5426, 0.3185, 0.7771], ["Si", 0.2834, 0.2542, 0.6925], ["Si", 0.1813, 0.0701, 0.6452], ["O", 0.2241, 0.9494, 0.9158], ["Si", 0.548, 0.3593, 0.6564], ["O", 0.6494, 0.1396, 0.7744], ["Si", 0.1102, 0.3837, 0.6969], ["O", 0.7479, 0.8321, 0.9661], ["O", 0.6833, 0.494, 0.6716], ["Si", 0.8517, 0.1434, 0.6602], ["O", 0.5531, 0.7852, 0.8089], ["O", 0.5488, 0.0609, 0.9635], ["O", 0.3873, 0.057, 0.7585], ["O", 0.8691, 0.188, 0.628], ["Nd", 0.6849, 0.5759, 0.8653], ["O", 0.622, 0.5824, 0.9386], ["O", 0.02, 0.0722, 0.8358], ["O", 0.6335, 0.8301, 0.6229], ["Si", 0.5457, 0.197, 0.7604], ["Si", 0.7127, 0.5031, 0.9421], ["O", 0.5165, 0.5469, 0.6285], ["Nd", 0.9875, 0.534, 0.9034], ["O", 0.1609, 0.7405, 0.8784], ["O", 0.0852, 0.0093, 0.96], ["O", 0.8958, 0.5182, 0.8592], ["O", 0.3207, 0.1674, 0.7147], ["O", 0.2014, 0.3183, 0.7111], ["Si", 0.2795, 0.858, 0.8981], ["O", 0.5184, 0.0335, 0.6282], ["O", 0.6101, 0.3645, 0.6254], ["Si", 0.6937, 0.7547, 0.9368], ["O", 0.1609, 0.1571, 0.6706], ["Si", 0.2163, 0.5021, 0.6405], ["O", 0.8103, 0.673, 0.6265], ["O", 0.4291, 0.5576, 0.7764], ["O", 0.1924, 0.8412, 0.964], ["O", 0.1147, 0.7787, 0.6235], ["Si", 0.8432, 0.8775, 0.8851], ["Nd", 0.5797, 0.9665, 0.7285], ["Si", 0.2643, 0.032, 0.7358], ["O", 0.5406, 0.1696, 0.9145], ["O", 0.5343, 0.2164, 0.6692], ["O", 0.3927, 0.6994, 0.9662], ["O", 0.8316, 0.7626, 0.6787], ["Nd", 0.9375, 0.0366, 0.745], ["O", 0.6281, 0.3383, 0.9585], ["Nd", 0.8022, 0.423, 0.7136], ["O", 0.9408, 0.8378, 0.8643], ["Si", 0.0014, 0.3276, 0.9481], ["O", 0.0677, 0.4581, 0.7205], ["O", 0.6023, 0.2227, 0.7285], ["Si", 0.5297, 0.6914, 0.6394], ["Si", 0.3409, 0.3038, 0.8825], ["O", 0.2184, 0.9681, 0.664], ["O", 0.9562, 0.2337, 0.7781], ["O", 0.4042, 0.966, 0.8772], ["Si", 0.2016, 0.9748, 0.9488], ["O", 0.0123, 0.4716, 0.9609], ["O", 0.2506, 0.9008, 0.7165], ["Si", 0.8166, 0.2267, 0.7638], ["O", 0.3599, 0.653, 0.6306], ["O", 0.65, 0.1759, 0.8647], ["Nd", 0.1035, 0.4751, 0.7706], ["O", 0.1922, 0.367, 0.6247], ["O", 0.9729, 0.267, 0.6796], ["Si", 0.5524, 0.0871, 0.6596], ["O", 0.3566, 0.1264, 0.9583], ["O", 0.2071, 0.7328, 0.6722], ["O", 0.8298, 0.81, 0.9162], ["O", 0.0723, 0.8718, 0.8164], ["O", 0.693, 0.7868, 0.8712], ["O", 0.8353, 0.9924, 0.6665], ["O", 0.4033, 0.4056, 0.9671], ["Si", 0.4065, 0.6988, 0.9332], ["O", 0.9288, 0.0463, 0.8878], ["O", 0.8388, 0.6024, 0.9626], ["O", 0.1199, 0.999, 0.7492]]}, "structure_after_r2scan": {"lattice_angstrom": [[9.567, 5.524, 0.0], [-9.567, 5.524, 0.0], [0.0, 0.0, 47.659]], "sites_fractional": [["Ga", 0.0057, 0.5022, 0.5878], ["Ga", 0.1609, 0.8308, 0.5874], ["Ga", 0.0032, 0.0005, 0.5886], ["Ga", 0.1696, 0.3349, 0.5869], ["Ga", 0.3398, 0.6704, 0.5863], ["Ga", 0.3316, 0.1694, 0.5883], ["Ga", 0.5037, 0.504, 0.5898], ["Ga", 0.6678, 0.8355, 0.5863], ["Ga", 0.5001, 0.0037, 0.5912], ["Ga", 0.6583, 0.336, 0.5905], ["Ga", 0.8335, 0.6711, 0.5896], ["Ga", 0.8353, 0.1677, 0.5913], ["N", 0.1708, 0.6667, 0.5748], ["N", 0.3315, 0.9991, 0.5763], ["N", 0.1657, 0.1686, 0.5741], ["N", 0.3378, 0.504, 0.5744], ["N", 0.4992, 0.84, 0.5746], ["N", 0.4961, 0.3362, 0.5745], ["N", 0.6679, 0.6677, 0.5743], ["N", 0.8364, 0.0037, 0.5759], ["N", 0.6679, 0.1712, 0.5776], ["N", 0.8353, 0.5008, 0.5778], ["N", 0.997, 0.8325, 0.5739], ["N", 0.9994, 0.3342, 0.5756], ["Ga", 0.1674, 0.6667, 0.5338], ["Ga", 0.3337, 0.0, 0.535], ["Ga", 0.1666, 0.1666, 0.5339], ["Ga", 0.3348, 0.5004, 0.5339], ["Ga", 0.4997, 0.835, 0.5339], ["Ga", 0.4992, 0.3341, 0.5343], ["Ga", 0.6666, 0.666, 0.5341], ["Ga", 0.8346, 0.0012, 0.5347], ["Ga", 0.6669, 0.1674, 0.5357], ["Ga", 0.833, 0.5001, 0.5353], ["Ga", 0.9988, 0.8331, 0.5339], ["Ga", 0.9993, 0.3328, 0.5345], ["N", 0.0, 0.5, 0.5208], ["N", 0.1667, 0.8333, 0.5208], ["N", 0.0, 0.0, 0.5208], ["N", 0.1667, 0.3333, 0.5208], ["N", 0.3333, 0.6667, 0.5208], ["N", 0.3333, 0.1667, 0.5208], ["N", 0.5, 0.5, 0.5208], ["N", 0.6667, 0.8333, 0.5208], ["N", 0.5, 0.0, 0.5208], ["N", 0.6667, 0.3333, 0.5208], ["N", 0.8333, 0.6667, 0.5208], ["N", 0.8333, 0.1667, 0.5208], ["Ga", 0.0, 0.5, 0.4797], ["Ga", 0.1667, 0.8333, 0.4797], ["Ga", 0.0, 0.0, 0.4797], ["Ga", 0.1667, 0.3333, 0.4797], ["Ga", 0.3333, 0.6667, 0.4797], ["Ga", 0.3333, 0.1667, 0.4797], ["Ga", 0.5, 0.5, 0.4797], ["Ga", 0.6667, 0.8333, 0.4797], ["Ga", 0.5, 0.0, 0.4797], ["Ga", 0.6667, 0.3333, 0.4797], ["Ga", 0.8333, 0.6667, 0.4797], ["Ga", 0.8333, 0.1667, 0.4797], ["N", 0.1667, 0.6667, 0.4663], ["N", 0.3333, 1.0, 0.4663], ["N", 0.1667, 0.1667, 0.4663], ["N", 0.3333, 0.5, 0.4663], ["N", 0.5, 0.8333, 0.4663], ["N", 0.5, 0.3333, 0.4663], ["N", 0.6667, 0.6667, 0.4663], ["N", 0.8333, 1.0, 0.4663], ["N", 0.6667, 0.1667, 0.4663], ["N", 0.8333, 0.5, 0.4663], ["N", 0.0, 0.8333, 0.4663], ["N", 1.0, 0.3333, 0.4663], ["Ga", 0.1667, 0.6667, 0.4252], ["Ga", 0.3333, 1.0, 0.4252], ["Ga", 0.1667, 0.1667, 0.4252], ["Ga", 0.3333, 0.5, 0.4252], ["Ga", 0.5, 0.8333, 0.4252], ["Ga", 0.5, 0.3333, 0.4252], ["Ga", 0.6667, 0.6667, 0.4252], ["Ga", 0.8333, 1.0, 0.4252], ["Ga", 0.6667, 0.1667, 0.4252], ["Ga", 0.8333, 0.5, 0.4252], ["Ga", 0.0, 0.8333, 0.4252], ["Ga", 1.0, 0.3333, 0.4252], ["N", 0.0, 0.5, 0.4118], ["N", 0.1667, 0.8333, 0.4118], ["N", 0.0, 0.0, 0.4118], ["N", 0.1667, 0.3333, 0.4118], ["N", 0.3333, 0.6667, 0.4118], ["N", 0.3333, 0.1667, 0.4118], ["N", 0.5, 0.5, 0.4118], ["N", 0.6667, 0.8333, 0.4118], ["N", 0.5, 0.0, 0.4118], ["N", 0.6667, 0.3333, 0.4118], ["N", 0.8333, 0.6667, 0.4118], ["N", 0.8333, 0.1667, 0.4118], ["Ga", 0.0, 0.5, 0.3707], ["Ga", 0.1667, 0.8333, 0.3707], ["Ga", 0.0, 0.0, 0.3707], ["Ga", 0.1667, 0.3333, 0.3707], ["Ga", 0.3333, 0.6667, 0.3707], ["Ga", 0.3333, 0.1667, 0.3707], ["Ga", 0.5, 0.5, 0.3707], ["Ga", 0.6667, 0.8333, 0.3707], ["Ga", 0.5, 0.0, 0.3707], ["Ga", 0.6667, 0.3333, 0.3707], ["Ga", 0.8333, 0.6667, 0.3707], ["Ga", 0.8333, 0.1667, 0.3707], ["N", 0.1667, 0.6667, 0.3573], ["N", 0.3333, 1.0, 0.3573], ["N", 0.1667, 0.1667, 0.3573], ["N", 0.3333, 0.5, 0.3573], ["N", 0.5, 0.8333, 0.3573], ["N", 0.5, 0.3333, 0.3573], ["N", 0.6667, 0.6667, 0.3573], ["N", 0.8333, 1.0, 0.3573], ["N", 0.6667, 0.1667, 0.3573], ["N", 0.8333, 0.5, 0.3573], ["N", 0.0, 0.8333, 0.3573], ["N", 1.0, 0.3333, 0.3573], ["H", 0.3333, 1.0, 0.3359], ["H", 0.1667, 0.1667, 0.3359], ["H", 0.3333, 0.5, 0.3359], ["H", 0.5, 0.8333, 0.3359], ["H", 0.6667, 0.6667, 0.3359], ["H", 0.6667, 0.1667, 0.3359], ["H", 0.8333, 0.5, 0.3359], ["H", 0.0, 0.8333, 0.3359], ["H", 1.0, 0.3333, 0.3359], ["Ga", 0.0009, 0.4955, 0.9988], ["Ga", 0.1657, 0.8281, 0.0017], ["Ga", 0.003, 0.9951, 0.9965], ["Ga", 0.1683, 0.3332, 0.0008], ["Ga", 0.3377, 0.6713, 0.0019], ["Ga", 0.3335, 0.162, 0.0004], ["Ga", 0.4885, 0.4915, 0.0001], ["Ga", 0.6708, 0.8285, 0.0001], ["Ga", 0.5046, 0.0022, 0.9998], ["Ga", 0.6682, 0.3332, 0.0017], ["Ga", 0.8291, 0.659, 0.9989], ["Ga", 0.8379, 0.1646, 0.0], ["N", 0.1655, 0.662, 0.0135], ["N", 0.3356, 0.9982, 0.014], ["N", 0.1688, 0.1655, 0.0122], ["N", 0.33, 0.5004, 0.0145], ["N", 0.5093, 0.8395, 0.0138], ["N", 0.4991, 0.3287, 0.0132], ["N", 0.6601, 0.6544, 0.0132], ["N", 0.8392, 0.9977, 0.0125], ["N", 0.6727, 0.1692, 0.0135], ["N", 0.8356, 0.4958, 0.0135], ["N", 0.9948, 0.8271, 0.0127], ["N", 0.0032, 0.3321, 0.0141], ["Ga", 0.1659, 0.6654, 0.0545], ["Ga", 0.3341, 0.9999, 0.0547], ["Ga", 0.1663, 0.1661, 0.0539], ["Ga", 0.3326, 0.4999, 0.055], ["Ga", 0.5022, 0.8351, 0.0546], ["Ga", 0.4997, 0.3328, 0.0546], ["Ga", 0.6659, 0.6648, 0.0542], ["Ga", 0.8349, 0.9999, 0.0537], ["Ga", 0.6679, 0.167, 0.0545], ["Ga", 0.8344, 0.4999, 0.0544], ["Ga", 0.9984, 0.8327, 0.0538], ["Ga", 0.0005, 0.3336, 0.0545], ["N", 0.0, 0.5, 0.0679], ["N", 0.1667, 0.8333, 0.0679], ["N", 0.0, 0.0, 0.0679], ["N", 0.1667, 0.3333, 0.0679], ["N", 0.3333, 0.6667, 0.0679], ["N", 0.3333, 0.1667, 0.0679], ["N", 0.5, 0.5, 0.0679], ["N", 0.6667, 0.8333, 0.0679], ["N", 0.5, 0.0, 0.0679], ["N", 0.6667, 0.3333, 0.0679], ["N", 0.8333, 0.6667, 0.0679], ["N", 0.8333, 0.1667, 0.0679], ["Ga", 0.0, 0.5, 0.109], ["Ga", 0.1667, 0.8333, 0.109], ["Ga", 0.0, 0.0, 0.109], ["Ga", 0.1667, 0.3333, 0.109], ["Ga", 0.3333, 0.6667, 0.109], ["Ga", 0.3333, 0.1667, 0.109], ["Ga", 0.5, 0.5, 0.109], ["Ga", 0.6667, 0.8333, 0.109], ["Ga", 0.5, 0.0, 0.109], ["Ga", 0.6667, 0.3333, 0.109], ["Ga", 0.8333, 0.6667, 0.109], ["Ga", 0.8333, 0.1667, 0.109], ["N", 0.1667, 0.6667, 0.1224], ["N", 0.3333, 1.0, 0.1224], ["N", 0.1667, 0.1667, 0.1224], ["N", 0.3333, 0.5, 0.1224], ["N", 0.5, 0.8333, 0.1224], ["N", 0.5, 0.3333, 0.1224], ["N", 0.6667, 0.6667, 0.1224], ["N", 0.8333, 1.0, 0.1224], ["N", 0.6667, 0.1667, 0.1224], ["N", 0.8333, 0.5, 0.1224], ["N", 0.0, 0.8333, 0.1224], ["N", 1.0, 0.3333, 0.1224], ["Ga", 0.1667, 0.6667, 0.1635], ["Ga", 0.3333, 1.0, 0.1635], ["Ga", 0.1667, 0.1667, 0.1635], ["Ga", 0.3333, 0.5, 0.1635], ["Ga", 0.5, 0.8333, 0.1635], ["Ga", 0.5, 0.3333, 0.1635], ["Ga", 0.6667, 0.6667, 0.1635], ["Ga", 0.8333, 1.0, 0.1635], ["Ga", 0.6667, 0.1667, 0.1635], ["Ga", 0.8333, 0.5, 0.1635], ["Ga", 0.0, 0.8333, 0.1635], ["Ga", 1.0, 0.3333, 0.1635], ["N", 0.0, 0.5, 0.1769], ["N", 0.1667, 0.8333, 0.1769], ["N", 0.0, 0.0, 0.1769], ["N", 0.1667, 0.3333, 0.1769], ["N", 0.3333, 0.6667, 0.1769], ["N", 0.3333, 0.1667, 0.1769], ["N", 0.5, 0.5, 0.1769], ["N", 0.6667, 0.8333, 0.1769], ["N", 0.5, 0.0, 0.1769], ["N", 0.6667, 0.3333, 0.1769], ["N", 0.8333, 0.6667, 0.1769], ["N", 0.8333, 0.1667, 0.1769], ["Ga", 0.0, 0.5, 0.218], ["Ga", 0.1667, 0.8333, 0.218], ["Ga", 0.0, 0.0, 0.218], ["Ga", 0.1667, 0.3333, 0.218], ["Ga", 0.3333, 0.6667, 0.218], ["Ga", 0.3333, 0.1667, 0.218], ["Ga", 0.5, 0.5, 0.218], ["Ga", 0.6667, 0.8333, 0.218], ["Ga", 0.5, 0.0, 0.218], ["Ga", 0.6667, 0.3333, 0.218], ["Ga", 0.8333, 0.6667, 0.218], ["Ga", 0.8333, 0.1667, 0.218], ["N", 0.1667, 0.6667, 0.2314], ["N", 0.3333, 1.0, 0.2314], ["N", 0.1667, 0.1667, 0.2314], ["N", 0.3333, 0.5, 0.2314], ["N", 0.5, 0.8333, 0.2314], ["N", 0.5, 0.3333, 0.2314], ["N", 0.6667, 0.6667, 0.2314], ["N", 0.8333, 1.0, 0.2314], ["N", 0.6667, 0.1667, 0.2314], ["N", 0.8333, 0.5, 0.2314], ["N", 0.0, 0.8333, 0.2314], ["N", 1.0, 0.3333, 0.2314], ["H", 0.3333, 1.0, 0.2528], ["H", 0.1667, 0.1667, 0.2528], ["H", 0.3333, 0.5, 0.2528], ["H", 0.5, 0.8333, 0.2528], ["H", 0.6667, 0.6667, 0.2528], ["H", 0.6667, 0.1667, 0.2528], ["H", 0.8333, 0.5, 0.2528], ["H", 0.0, 0.8333, 0.2528], ["H", 1.0, 0.3333, 0.2528], ["O", 0.4177, 0.7875, 0.759], ["O", 0.5712, 0.7337, 0.6716], ["O", 0.715, 0.9489, 0.7735], ["O", 0.3297, 0.7867, 0.9175], ["O", 0.2076, 0.4888, 0.6736], ["Si", 0.4705, 0.1244, 0.8802], ["O", 0.4294, 0.4481, 0.8698], ["Si", 0.3036, 0.4037, 0.9403], ["O", 0.3151, 0.1684, 0.626], ["O", 0.793, 0.1474, 0.7307], ["O", 0.7011, 0.5133, 0.8211], ["O", 0.1516, 0.3358, 0.9591], ["Si", 0.6833, 0.9057, 0.8058], ["Si", 0.5046, 0.1671, 0.9466], ["O", 0.4112, 0.3542, 0.6722], ["O", 0.8743, 0.1815, 0.9626], ["O", 0.2507, 0.6839, 0.803], ["Si", 0.3892, 0.6985, 0.7872], ["O", 0.9607, 0.5512, 0.8036], ["O", 0.078, 0.5294, 0.6311], ["O", 0.9335, 0.6063, 0.6651], ["O", 0.302, 0.2987, 0.9164], ["Si", 0.8014, 0.6314, 0.6584], ["O", 0.5607, 0.7763, 0.9238], ["O", 0.795, 0.8551, 0.8149], ["O", 0.1533, 0.2547, 0.8715], ["O", 0.9962, 0.3282, 0.915], ["O", 0.8966, 0.2385, 0.8566], ["O", 0.7094, 0.5876, 0.7476], ["O", 0.7587, 0.4752, 0.9103], ["Si", 0.7328, 0.838, 0.6838], ["Si", 0.949, 0.9179, 0.8294], ["Si", 0.8218, 0.4694, 0.8227], ["O", 0.7202, 0.878, 0.7157], ["Nd", 0.5651, 0.5243, 0.7819], ["O", 0.4332, 0.9522, 0.6843], ["O", 0.8538, 0.3988, 0.7562], ["Nd", 0.1152, 0.7357, 0.8305], ["O", 0.7599, 0.3011, 0.8202], ["O", 0.6907, 0.1045, 0.6724], ["Si", 0.9898, 0.1597, 0.8624], ["O", 0.6936, 0.0301, 0.8268], ["Si", 0.0777, 0.6653, 0.6474], ["O", 0.3173, 0.5394, 0.9241], ["Si", 0.7388, 0.1786, 0.8415], ["O", 0.3766, 0.1963, 0.873], ["Si", 0.2621, 0.8854, 0.6831], ["O", 0.0381, 0.9911, 0.6253], ["O", 0.4961, 0.3006, 0.7785], ["Si", 0.2737, 0.2491, 0.6905], ["Si", 0.1761, 0.0672, 0.6439], ["O", 0.2031, 0.9447, 0.9158], ["Si", 0.5416, 0.3481, 0.6563], ["O", 0.6337, 0.1509, 0.7692], ["Si", 0.1027, 0.3791, 0.6974], ["O", 0.7304, 0.8114, 0.9654], ["O", 0.6746, 0.4858, 0.6719], ["Si", 0.8439, 0.1343, 0.6614], ["O", 0.5291, 0.7656, 0.8081], ["O", 0.5379, 0.0622, 0.9629], ["O", 0.3801, 0.0539, 0.7519], ["O", 0.8616, 0.1796, 0.629], ["Nd", 0.66, 0.5571, 0.8682], ["O", 0.6194, 0.5775, 0.9313], ["O", 0.999, 0.0832, 0.8339], ["O", 0.627, 0.8276, 0.6229], ["Si", 0.5248, 0.2067, 0.7575], ["Si", 0.7061, 0.4981, 0.9403], ["O", 0.5103, 0.5459, 0.6279], ["Nd", 0.9656, 0.4961, 0.8968], ["O", 0.1315, 0.7214, 0.8815], ["O", 0.0711, 0.0071, 0.9601], ["O", 0.8837, 0.5233, 0.8548], ["O", 0.3093, 0.1571, 0.7113], ["O", 0.1973, 0.314, 0.7098], ["Si", 0.2551, 0.8497, 0.8984], ["O", 0.4991, 0.0123, 0.6296], ["O", 0.6078, 0.3617, 0.6255], ["Si", 0.6844, 0.7497, 0.9346], ["O", 0.1511, 0.1528, 0.6686], ["Si", 0.2073, 0.4978, 0.6405], ["O", 0.8013, 0.672, 0.6269], ["O", 0.3497, 0.5388, 0.7797], ["O", 0.1825, 0.8419, 0.9641], ["O", 0.0956, 0.7655, 0.6224], ["Si", 0.825, 0.871, 0.8829], ["Nd", 0.5628, 0.9579, 0.7314], ["Si", 0.2427, 0.0262, 0.7331], ["O", 0.5127, 0.1598, 0.9133], ["O", 0.5267, 0.2051, 0.6685], ["O", 0.3822, 0.7089, 0.9657], ["O", 0.8135, 0.7479, 0.6809], ["Nd", 0.9105, 0.0308, 0.7463], ["O", 0.6167, 0.335, 0.9567], ["Nd", 0.7772, 0.4819, 0.72], ["O", 0.9307, 0.8477, 0.8615], ["Si", 0.9949, 0.3211, 0.9482], ["O", 0.0746, 0.4578, 0.7223], ["O", 0.5939, 0.274, 0.7277], ["Si", 0.5218, 0.6887, 0.6392], ["Si", 0.3134, 0.3011, 0.8817], ["O", 0.2152, 0.9644, 0.6617], ["O", 0.9352, 0.2359, 0.7753], ["O", 0.3676, 0.9572, 0.8754], ["Si", 0.1866, 0.9725, 0.9487], ["O", 0.9988, 0.4621, 0.9605], ["O", 0.2094, 0.8848, 0.7147], ["Si", 0.8023, 0.2346, 0.7588], ["O", 0.3514, 0.6491, 0.6304], ["O", 0.6165, 0.1691, 0.8635], ["Nd", 0.0901, 0.478, 0.7702], ["O", 0.1862, 0.3645, 0.6245], ["O", 0.9639, 0.2602, 0.6807], ["Si", 0.5401, 0.0715, 0.6607], ["O", 0.3429, 0.1253, 0.9582], ["O", 0.1987, 0.7282, 0.671], ["O", 0.8239, 0.8174, 0.9148], ["O", 0.0534, 0.8834, 0.8135], ["O", 0.6743, 0.7647, 0.8706], ["O", 0.8336, 0.9842, 0.6675], ["O", 0.4099, 0.424, 0.9652], ["Si", 0.3979, 0.7052, 0.9328], ["O", 0.891, 0.0387, 0.8846], ["O", 0.8203, 0.5973, 0.9625], ["O", 0.1052, 0.0084, 0.7474]]}, "definitions": "The barrier for holes is the channel's valence edge less the insulator's, and that for electrons is the insulator's conduction edge less the channel's. By our own rule, the glass's valence edge passes over one filled level for every 20 anions, which in oxides usually puts it 0.2 to 0.7 eV under the highest, and with nitrogen can put it further. Its conduction edge passes over up to as many empty levels that are spread over fewer than ten atoms.", "run_times": ["r²SCAN and HSE06 on the channel's crystal in our DFT code (4 atoms): 11 s on 16 vCPUs (Intel Xeon).", "melt, quench and vibrations of the glass with PET-MAD, 6 runs (116 atoms): 2,160 to 2,812 s each on 4 vCPUs (AMD EPYC).", "r²SCAN relaxation of the glass in our DFT code, 6 runs (116 atoms): 204 to 504 s each on 16 vCPUs (AMD EPYC, Intel Xeon).", "levels of the glass in our DFT code, once with HSE06 and twice with dielectric-dependent PBE0, 6 runs (116 atoms): 212 to 333 s each on 16 vCPUs (AMD EPYC).", "melt and quench of the insulator on the channel with PET-MAD, 10 runs (293 atoms): 1,162 to 1,836 s each on 16 vCPUs (AMD EPYC).", "r²SCAN relaxation of the stack in our DFT code, 10 runs (383 atoms): 676 to 1,951 s each on 16 vCPUs (Intel Xeon)."]}